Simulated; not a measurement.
{"formula": "Cs2K2RuO4", "space_group": "C2/m", "property": "effective masses", "method": {"name": "r²SCAN without spin–orbit coupling or phonons, as the bare bands' conductivity masses, averaged over each edge's carriers at 300 K", "program": "The DFT code and BoltzTraP2 26.3.1"}, "notes": ["A carrier's mass is the harmonic mean over directions.", "The distance to the next band is the least at one k-point, among the states within 0.1 eV of the edge.", "The masses are averaged over magnetic domains.", "The moments are held in their order, which a real crystal may have lost at 300 K. Another order, even of nearly the same energy, can halve or double a heavy mass.", "Values are capped at 50 mₑ. A heavier mass is only rough, and the interpolation's noise can make it far too light.", "The remaining notes are on the crystal's structure and ground state.", "r²SCAN can choose the wrong magnetic order, or give one to a crystal that really has none."], "caution": "Some of these results are doubtful; see the notes after them.", "structure": {"cell": {"a": 10.307, "b": 6.506, "c": 6.175, "beta": 110.62}, "sites": [["Cs", "4i", 0.3856, 0, 0.1748], ["K", "4i", 0.1993, 0, 0.583], ["Ru", "2a", 0, 0, 0], ["O", "8j", 0.1115, 0.2053, 0.196]], "relaxed_in": "r²SCAN", "starting_structure": "a calculated one, made by putting other elements into a structure from the Materials Project or the Crystallography Open Database and relaxing it with the learned potential PET-OMat"}, "values": {"electron_mass_mₑ": 8.0, "electron_masses_by_direction_mₑ": {"at 4° from a": 4.6, "along b": 8.7, "at 4° from the normal to the ab plane": 22}, "electron_density_of_states_mass_mₑ": 6.5, "effective_density_of_conduction_states_at_300_K_per_cm3": 4.1e+20, "distance_to_the_next_conduction_band_of_its_spin_eV": 0.67, "hole_mass_mₑ": 19, "hole_masses_by_direction_mₑ": {"along a": 10, "along b": 20, "normal to the ab plane": "over 50"}, "hole_density_of_states_mass_mₑ": 13, "effective_density_of_valence_states_at_300_K_per_cm3": 1.1e+21, "distance_to_the_next_valence_band_of_its_spin_eV": 0.0}, "ground_state": {"method": "r²SCAN", "program": "dft", "energy_above_hull_meV_per_atom": 7, "magnetic_order": "antiferromagnetic", "kind_of_order_is_decided_in_this_method": false}, "notes_on_the_results": {"notes": ["Holes: 10.5 mₑ along a, 20.4 along b and 67 normal to the ab plane, with a harmonic mean of 18.9. Their density-of-states mass, with all bands and valleys, is 12.6 mₑ. At the edge's own wavevector, the next band of its spin lies 0.12 eV lower. Among the states within 0.1 eV of the edge, that vertical distance falls to zero.", "The gap of these bands, 0.65 eV, is well under HSE06's, 1.97, so their edges may be other states than the real ones, or have other shapes.", "The magnetic cell is twice as large as the crystal's primitive cell. That folds the bands, so the next band can be the same one, brought from another wavevector.", "The remaining notes are on the crystal's structure and ground state.", "The magnetic order is undecided, since the lowest states are too close to rank with confidence.", "The gap depends on the order: in r²SCAN and on the same k-points, another state, with a net moment of 2.0 μB per formula unit, has a gap that is 0.12 eV narrower.", "Without a U, the gap in r²SCAN of a compound with moments on an open d shell can be several times too narrow.", "The ground state leaves out spin–orbit coupling, which is strong on Ru, and can change or remove the moments, and with them the order and any gap."], "on_the_method": {"known_error": "We have no test on magnets or on bands as narrow as its electrons' and holes', whose masses depend strongly on the functional, and whose real carriers often hop as small polarons."}}, "run_times": {"this_property": ["r²SCAN single point with band energies, 4 runs (18 atoms, 96 k-points, spin-polarised): from 26 s (bands at 74 k-points) to 2.4 min (bands at 320 k-points) on 16 vCPUs, summing to 5.6 min.", "BoltzTraP2, band interpolation and Boltzmann transport (18 atoms, 6 bands, 331 irreducible k-points): 4 s on 4 vCPUs (AMD EPYC).", "Together these used 89 vCPU-minutes."]}}